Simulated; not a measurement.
{"formula": "Rb2LiRhBr6", "space_group": "P-3m1", "property": "lattice thermal conductivity", "of": {"temperature_K": 600}, "method": {"name": "the phonons' Boltzmann equation with three-phonon, four-phonon and isotope scattering, and wave-like tunnelling between branches, on forces from r²SCAN+rVV10", "program": "The DFT code, phono3py 4.13 and FourPhonon 1.3, with our own scripts for the force constants", "known_error": "In our tests near 300 K, some in PBEsol, crystals that were too anharmonic for this method or had imaginary modes came out at 0.3 to 4 times the measured value."}, "notes": ["The crystal is taken as perfectly ordered, and any mixing of its elements on one kind of site, as in a solid solution, would usually lower the conductivity, and greatly if their masses differ widely.", "Wavevectors q are in the reciprocal axes of the conventional cell.", "The remaining notes are on the crystal's structure and ground state.", "The crystal lies 6 meV per atom above another structure of this formula, one from our own calculations in space group Pnnm.", "In our tests on compounds of Rh, Ir, Pd, Pt or Au with oxygen or a halogen, the gap in r²SCAN+rVV10 was typically 30 to 50% narrower than HSE06's, which may itself be too wide."], "caution": "Some of these results are doubtful; see the notes after them.", "values": {"conductivity_W_per_m_K": null}, "structure": {"cell": {"a": 7.266, "c": 6.295}, "sites": [["Rb", "2d", "1/3", "2/3", 0.2701], ["Li", "1a", 0, 0, 0], ["Rh", "1b", 0, 0, 0.5], ["Br", "6i", 0.1623, 0.8377, 0.7295]], "relaxed_in": "r²SCAN+rVV10", "starting_structure": "a calculated one, made by putting other elements into a structure from the Materials Project or the Crystallography Open Database and relaxing it with the learned potential PET-OMat"}, "ground_state": {"method": "r²SCAN+rVV10", "program": "dft", "energy_above_hull_meV_per_atom": 6, "magnetic_order": "none"}, "notes_on_the_results": {"notes": ["The conductivity isn't settled, since in displacements as large as thermal motion's at 600 K the cubic forces are 33.8% of the harmonic ones, and we trust force constants of the lattice at rest only up to 30%. The fitted force constants give no imaginary phonon.", "Its phonons' widths are on average 26.0% of their frequencies, counting none as over 100%, where we trust this perturbation theory only up to 8%. Without four-phonon scattering, whose calculated rates are unsure once they are so high, the mean width would be 17.3%. The solution itself came to 0.30 W/(m K), as a mean over directions. That and the figures below may be far off, and count as no values. In our tests, crystals that were too anharmonic mostly came out at 0.4 to 0.9 times their measured conductivities, but CuI at 4 times. The force constants were fitted to the forces in 96 randomly displaced supercells, with Born charges found by perturbation theory with r²SCAN.", "By direction, the solution came to 0.26 W/(m K) in the plane of a and b, and 0.38 along c.", "The heat capacity is 1.43 MJ/(m³ K). In displacements as large as classical thermal motion's, the cubic forces are 34% of the harmonic ones. The strongest bonds set that figure, which says little of a loosely held atom. Over all the modes, most of which carry little heat, the phonons' widths are on average 26.0% of their frequencies, and would be 17.3% without four-phonon scattering. Four-phonon collisions make 25% of the scattering of those that carry the heat.", "Half of the heat is carried by phonons below 24 cm⁻¹, and nine tenths below 59, in a spectrum that reaches 338 and whose widest gap runs from 268 to 304. Half is carried by free paths of over 3.2 nm, in modes that hold 1.2% of the heat capacity. Half is carried by phonons that are faster than 2.0 km/s, and half by those that live longer than 1.6 ps. These medians follow whichever modes still carry the heat, so more scattering can raise them.", "By frequency, in steps of 20 cm⁻¹ from zero, the shares of the heat are 46, 37, 6, 2, 1, 2 and 1%, with 4% above 140. By branch, counted from the lowest at each wavevector, the first 6 carry 34, 30, 21, 1, 1 and 2%, and the other 24 together 11%.", "These are the 8 modes with the largest shares of the heat on this mesh of 891 wavevectors, each with its number of equivalent wavevectors, its frequency, speed and lifetime, and their joint share: branch 2 at q = (1/9, 0, 0), ×6, 10 cm⁻¹, 1.7 km/s, 15 ps, 4.2%; branch 3 at q = (0, 1/9, 1/11), ×6, 17 cm⁻¹, 2.6 km/s, 4.9 ps, 2.9%; branch 3 at q = (1/9, 0, 1/11), ×6, 18 cm⁻¹, 2.7 km/s, 4.6 ps, 2.8%; branch 2 at q = (0, 1/9, 1/11), ×6, 13 cm⁻¹, 2.2 km/s, 6.2 ps, 2.8%; branch 2 at q = (1/9, 0, 1/11), ×6, 13 cm⁻¹, 2.2 km/s, 5.9 ps, 2.7%; branch 3 at q = (1/9, 0, 0), ×6, 17 cm⁻¹, 2.9 km/s, 2.9 ps, 2.5%; branch 3 at q = (0, 0, 1/11), ×2, 13 cm⁻¹, 2.6 km/s, 11 ps, 2.2%; branch 1 at q = (1/9, 1/9, 1/11), ×12, 14 cm⁻¹, 2.4 km/s, 1.9 ps, 1.5%. The modes nearest Γ also stand for the longer waves that the mesh misses, so their shares, and those of the lowest frequencies, depend on the mesh. The four-phonon rates are sampled at random, so the lifetime and share of a mode that is scattered mostly that way can be far off.", "It would be 23% higher without four-phonon scattering, the same with one isotope of each element, and 1% lower by relaxation times, which treat every collision as resisting the flow. Tunnelling between modes gives 42% of it, or 0.13 W/(m K), which is left out of the shares of the heat above. Our own correction for the longest sound waves, which phono3py's mesh samples poorly, gives 6% of the conductivity. In grains of 100 nm, whose walls scatter every phonon, it is 0.29 W/(m K), or 97% as much. That includes 0.13 W/(m K) of tunnelling, which was calculated again with the walls' scattering added to the modes' widths. Of the heat in those grains, tunnelling aside, half is carried below 25 cm⁻¹ and nine tenths below 64, and the lowest three branches carry 84%. With tunnelling, the conductivity within such a grain is 0.26 W/(m K) along a, 0.26 along b and 0.37 along c. Tunnelling isn't calculated again for the mean values without four-phonon scattering and with one isotope of each element, but is held at 0.13 W/(m K).", "By the fitted force constants, the lowest optical mode at Γ is 33 cm⁻¹, moving the atoms mostly perpendicular to c, with 100% of its kinetic energy on Br; and the lowest mode of the waves that double the cell, at M, is 7 cm⁻¹, moving the atoms mostly along c, with 77% of its kinetic energy on Br and 17% on Rh. Under 40 cm⁻¹ the fit can be off by tens of cm⁻¹, and can hide a weak instability. A mode can be low because its atoms are heavy, so these shares needn't show which atom is held most loosely.", "At 600 K its phonons are strongly damped. Heat then also shifts their frequencies, which is left out, and can change the value by a third or more.", "In its harmonic spectrum, by frozen waves, a mode at Γ or on the zone's boundary is too soft, beside the calculation's noise, to be sure of its frequency or that it's real."]}, "run_times": {"this_property": ["Drawing of randomly displaced supercells: 1 s on 4 vCPUs (Intel Xeon).", "r²SCAN+rVV10 single point, 100 runs: from 5 s (40 atoms, 6 k-points) to 33 s (50 atoms, 2×2×2 k-mesh) on 16 vCPUs, summing to 26 min.", "r²SCAN DFPT permittivity and Born charges with their ground state (10 atoms, 80 k-points, further k-points of its own for the field's response): 20 s on 16 vCPUs (Intel Xeon).", "phono3py and FourPhonon, phonon Boltzmann transport with three-phonon scattering and randomly sampled four-phonon processes, after a fit of force constants to given forces (10 atoms, 891 three-phonon q-points): 2.9 min on 16 vCPUs (AMD EPYC).", "Together these used 7.7 vCPU-hours."]}}